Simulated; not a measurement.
{"formula": "PbBiO2Cl", "space_group": "Cmcm", "property": "the band gap in the modified Becke–Johnson potential, a semilocal stand-in for a hybrid", "method": {"name": "the mBJ potential, starting from the crystal as relaxed in r²SCAN", "program": "VASP 6.6.1", "run_in": "mBJ", "in_general": "Tran and Blaha's potential (2009) is made for gaps. It is self-consistent on the ground state's structure and magnetic order, without spin–orbit coupling. In our tests against measured gaps, it erred by 0.2 eV without bias for 29 common s–p semiconductors, where r²SCAN was 0.55 too low. mBJ averaged 0.7 too low for wide-gap insulators, 0.4 for empty d shells and 1.3 for copper(I). Open d shells can be far off. VASP gives the potential and its levels, and our own scripts find the band edges.", "caveats": ["The authors of mBJ fitted its two parameters to the measured band gaps of 23 solids, and this crystal may have been among them."]}, "values": {"band_gap_in_mBJ_in_eV": 3.01, "excess_of_the_least_direct_gap_over_the_band_gap_in_mBJ_in_eV": 0}, "structure": {"cell": {"a": 5.649, "b": 12.501, "c": 5.592}, "sites": [["Pb", "4c", 0, 0.1064, 0.25], ["Bi", "4c", 0, 0.4118, 0.25], ["O", "8e", 0.2634, 0, 0], ["Cl", "4c", 0, 0.7549, 0.25]], "relaxed_in": "r²SCAN", "starting_structure": "a measured one from the Crystallography Open Database"}, "notes_on_the_results": {"notes": ["Band gap in mBJ, by VASP, on the structure that r²SCAN gave: 3.01 eV, direct, at Γ.", "The potential's strength c, which follows from the cell's mean of |∇ρ|/ρ, is 1.34. Becke and Johnson's own potential has c = 1.", "Band gap in r²SCAN itself, by our DFT code in the ground state: 2.57 eV, indirect, from a point near k = (0.58, 0, 0.42) to Γ. Here k is in the reciprocal axes of the conventional cell."]}, "run_times": {"this_calculation": ["VASP, mBJ ground state and band-edge search (10 atoms, 48 k-points): 2.4 min on 16 vCPUs (AMD EPYC)."]}}